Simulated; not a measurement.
{"material": "Ir(111) on ZrO₂(111) (baddeleyite structure)", "family": "metal films on oxides and halides", "design": {"metal": "Ir(111)", "substrate": "ZrO2(111)"}, "interface": "Ir(111) on ZrO₂(111) (baddeleyite structure)", "metal_structure": "fcc", "model": "A clean film on a clean face, at 0 K. It is strained to a common cell with at least six of its atoms to a layer, and never to a smaller one or a multiple of that, even where the two lattices match, so it usually meets the face at many different sites. The work of adhesion is the work to part them, or twice the metal's surface energy if that is less. The contact angle follows from it by the Young–Dupré equation.", "method": "r²SCAN+rVV10 with PAW at 450 eV, in the DFT code. The learned potential PET-MAD searched for the face's reconstruction and the film's placing, and DFT relaxed the lowest that it found, with the ceramic's lower half held and the film's outer layers rigid. There is no dipole correction. Each material's crystal and surface energy, and an insulator's band edges, were calculated once beforehand, and aren't among this design's timed runs.", "check_against_measurements": {"summary": "The work of adhesion was compared with published wetting, mostly read at second hand (Harding 1970, Ogino 1973, Li 1992, Gladkikh 2015, and others). Nearly all is of liquid drops, whose works were divided by 0.78, the median ratio of the liquids' measured tensions to the calculated surface energies. On 46 pairs, changes were 0.73 J/m² off, against 0.84 for predicting none, but changes of substrate alone were no better than predicting none, and Fe, Co and Ni on silica came out about 1 J/m² too low. So the least change is supported only for a change of metal. A single contact angle, fitted to all pairs, does better, at 0.60. Pairs that reacted in the laboratory were left out, though some are allowed here, such as Ti on MgO. The angle was not scored, and the height and the barrier are unchecked. Three pairs that were found later, on Y₂O₃ and BaTiO₃, were missed by 0.4 to 0.6 J/m², and leave those figures nearly as they are. Only 16 of the listed crystals were compared, so the rest are unchecked, as are films of Sb, Bi and compounds.", "properties": {"work of adhesion": {"bar": "missed, with an error in a change of 0.73 J/m² where at most 0.45 was allowed, and 73% of signs right where 80% were needed", "least_change_taken_as_resolved": "0.8 J/m²"}}, "failed": {"a work of adhesion's change between two substrates": "an error in a change of 0.68 J/m², against a bar of 0.45 and 0.60 for predicting no change"}}, "work_of_adhesion_J_per_m2": 1.29, "work_to_part_J_per_m2": 1.29, "work_to_part_before_sides_relax_J_per_m2": 1.82, "work_to_part_by_PET_MAD_J_per_m2": 0.8, "given_back_as_sides_relax_J_per_m2": {"film": 0.15, "ceramic": 0.38}, "contact_angle_degrees": 124, "metal_surface_energy_J_per_m2": 2.91, "ceramic_surface_energy_mean_of_both_faces_J_per_m2": 1.57, "first_layer_above_highest_ceramic_atom_angstrom": 1.87, "first_layer_to_nearest_ceramic_atom": {"Ir–O": {"least_angstrom": 2.02, "mean_angstrom": 2.64, "film_atoms": 16, "film_atoms_near_the_least": 7, "near_means_within_angstrom": 0.35}, "Ir–Zr": {"least_angstrom": 2.9, "mean_angstrom": 3.19, "film_atoms": 16, "film_atoms_near_the_least": 11, "near_means_within_angstrom": 0.35}}, "in_the_top_angstrom_of_a_cell_of_the_bare_face": "4 O and 1 Zr", "area_angstrom2": 98.8, "film_principal_strains": [0.038, -0.0652], "angle_as_laid_between_film_shortest_in_plane_bond_and_face_shortest_repeat_degrees": 17.4, "k_mesh": [4, 2, 1], "electron_barrier_with_HSE06_edges_eV": 1.93, "ceramic_HSE06_gap_on_its_mesh_eV": 5.23, "barrier_range_over_the_middle_atoms_eV": 0.94, "barrier_definition": "The bulk's HSE06 conduction edge, lined up on the electrostatic potential at the slab's middle atoms, less the slab's r²SCAN+rVV10 Fermi level. The range is the span of those atoms' line-ups. That span is between single sites of a thin, relaxed slab, and isn't the mean's error. In 173 test designs the innermost atoms alone moved the mean by at most about 0.25 eV.", "bulk_HSE06_and_r2SCAN_edges_seconds_on_16_CPUs": 103, "crystals": ["ZrO₂ is indexed in P21/c, with a = 5.131 Å, b = 5.232 Å, c = 5.290 Å, β = 99.2°, as DFT relaxed it."], "structure_relaxed_by_PET_MAD": {"cell_angstrom": [[7.328, 0.0, 0.0], [1.041, 13.487, 0.0], [0.0, 0.0, 27.386]], "elements": ["O", "O", "O", "O", "O", "O", "O", "O", "Zr", "Zr", "Zr", "Zr", "Zr", "Zr", "Zr", "Zr", "O", "O", "O", "O", "O", "O", "O", "O", "O", "O", "O", "O", "O", "O", "O", "O", "Zr", "Zr", "Zr", "Zr", "Zr", "Zr", "Zr", "Zr", "O", "O", "O", "O", "O", "O", "O", "O", "O", "O", "O", "O", "O", "O", "O", "O", "Zr", "Zr", "Zr", "Zr", "Zr", "Zr", "Zr", "Zr", "O", "O", "O", "O", "O", "O", "O", "O", "Ir", "Ir", "Ir", "Ir", "Ir", "Ir", "Ir", "Ir", "Ir", "Ir", "Ir", "Ir", "Ir", "Ir", "Ir", "Ir", "Ir", "Ir", "Ir", "Ir", "Ir", "Ir", "Ir", "Ir", "Ir", "Ir", "Ir", "Ir", "Ir", "Ir", "Ir", "Ir", "Ir", "Ir", "Ir", "Ir", "Ir", "Ir", "Ir", "Ir", "Ir", "Ir", "Ir", "Ir", "Ir", "Ir", "Ir", "Ir", "Ir", "Ir", "Ir", "Ir", "Ir", "Ir", "Ir", "Ir", "Ir", "Ir", "Ir", "Ir", "Ir", "Ir", "Ir", "Ir"], "positions_angstrom": [[3.321, 3.567, 5.5], [7.505, 10.31, 5.5], [6.253, 2.902, 5.769], [3.109, 9.646, 5.769], [1.007, 5.459, 5.839], [5.191, 12.203, 5.839], [4.826, 6.27, 6.024], [1.682, 13.013, 6.024], [2.987, 5.273, 6.437], [7.171, 12.016, 6.437], [6.577, 4.881, 6.503], [3.433, 11.625, 6.503], [4.346, 2.312, 6.693], [1.203, 9.055, 6.693], [0.361, 1.599, 6.773], [4.546, 8.342, 6.773], [5.783, 0.697, 7.093], [2.639, 7.441, 7.093], [2.43, 1.574, 7.156], [6.615, 8.318, 7.156], [4.626, 4.116, 7.619], [1.482, 10.86, 7.619], [0.308, 3.471, 7.751], [4.493, 10.214, 7.751], [6.794, 5.826, 8.326], [3.65, 12.57, 8.326], [2.45, 5.175, 8.499], [6.634, 11.918, 8.499], [0.43, 0.945, 8.73], [4.614, 7.689, 8.73], [4.364, 1.859, 8.908], [1.22, 8.602, 8.908], [2.452, 0.882, 9.282], [6.636, 7.625, 9.282], [5.877, 0.402, 9.359], [2.733, 7.146, 9.359], [0.571, 4.445, 9.516], [4.755, 11.188, 9.516], [4.038, 3.988, 9.642], [0.885, 10.716, 9.632], [2.166, 3.006, 10.008], [6.333, 9.73, 9.976], [6.047, 3.929, 10.226], [2.873, 10.644, 10.171], [0.868, 6.389, 10.392], [5.068, 13.135, 10.368], [3.824, 5.786, 10.566], [8.005, 12.523, 10.57], [6.195, 1.365, 11.25], [3.042, 8.137, 11.166], [1.902, 0.781, 11.325], [6.026, 7.488, 11.295], [4.076, 3.395, 11.731], [0.885, 9.989, 11.723], [0.662, 4.124, 11.838], [4.82, 10.819, 11.755], [6.091, 3.162, 12.239], [2.909, 9.935, 12.197], [2.234, 2.643, 12.196], [6.32, 9.388, 12.162], [8.336, 13.395, 12.426], [4.114, 6.71, 12.388], [7.6, 6.214, 12.42], [4.475, 12.951, 12.403], [5.714, 5.352, 12.878], [2.609, 12.043, 12.588], [2.256, 6.204, 13.03], [6.483, 12.585, 12.938], [0.444, 1.904, 13.147], [4.486, 8.632, 13.141], [3.617, 1.336, 13.172], [7.378, 7.995, 13.342], [1.184, 2.274, 15.107], [3.23, 3.919, 15.287], [2.521, 6.421, 15.112], [1.894, 9.024, 15.31], [5.897, 3.102, 15.285], [5.197, 5.605, 15.054], [4.475, 8.204, 15.216], [3.767, 10.777, 15.327], [1.904, -0.245, 15.35], [7.836, 4.798, 15.302], [7.186, 7.371, 15.289], [6.427, 9.892, 15.36], [5.816, 12.323, 14.867], [3.927, 1.381, 15.205], [8.431, 11.484, 15.259], [6.632, 0.545, 15.368], [0.836, 0.808, 17.528], [2.778, 2.476, 17.414], [2.098, 5.013, 17.475], [1.398, 7.524, 17.466], [5.436, 1.654, 17.476], [4.766, 4.18, 17.502], [4.062, 6.681, 17.315], [3.342, 9.222, 17.493], [2.602, 11.761, 17.521], [7.446, 3.329, 17.506], [6.725, 5.88, 17.446], [5.987, 8.384, 17.485], [5.3, 10.928, 17.507], [3.554, -0.062, 17.431], [7.973, 10.062, 17.52], [7.246, 12.599, 17.497], [0.426, -0.651, 19.672], [2.388, 1.035, 19.672], [1.667, 3.563, 19.672], [0.946, 6.092, 19.672], [5.071, 0.192, 19.672], [4.35, 2.72, 19.672], [3.629, 5.249, 19.672], [2.908, 7.778, 19.672], [2.188, 10.307, 19.672], [7.033, 1.878, 19.672], [6.312, 4.406, 19.672], [5.592, 6.935, 19.672], [4.871, 9.464, 19.672], [4.15, 11.993, 19.672], [7.554, 8.621, 19.672], [6.833, 11.15, 19.672], [1.254, 2.159, 21.886], [3.216, 3.844, 21.886], [2.495, 6.373, 21.886], [1.774, 8.902, 21.886], [5.899, 3.002, 21.886], [5.178, 5.53, 21.886], [4.457, 8.059, 21.886], [3.736, 10.588, 21.886], [1.974, -0.37, 21.886], [7.861, 4.687, 21.886], [7.14, 7.216, 21.886], [6.419, 9.745, 21.886], [5.698, 12.274, 21.886], [3.937, 1.316, 21.886], [8.381, 11.431, 21.886], [6.62, 0.473, 21.886]]}, "structure_relaxed_by_DFT": {"cell_angstrom": [[7.328, 0.0, 0.0], [1.041, 13.487, 0.0], [0.0, 0.0, 27.386]], "elements": ["O", "O", "O", "O", "O", "O", "O", "O", "Zr", "Zr", "Zr", "Zr", "Zr", "Zr", "Zr", "Zr", "O", "O", "O", "O", "O", "O", "O", "O", "O", "O", "O", "O", "O", "O", "O", "O", "Zr", "Zr", "Zr", "Zr", "Zr", "Zr", "Zr", "Zr", "O", "O", "O", "O", "O", "O", "O", "O", "O", "O", "O", "O", "O", "O", "O", "O", "Zr", "Zr", "Zr", "Zr", "Zr", "Zr", "Zr", "Zr", "O", "O", "O", "O", "O", "O", "O", "O", "Ir", "Ir", "Ir", "Ir", "Ir", "Ir", "Ir", "Ir", "Ir", "Ir", "Ir", "Ir", "Ir", "Ir", "Ir", "Ir", "Ir", "Ir", "Ir", "Ir", "Ir", "Ir", "Ir", "Ir", "Ir", "Ir", "Ir", "Ir", "Ir", "Ir", "Ir", "Ir", "Ir", "Ir", "Ir", "Ir", "Ir", "Ir", "Ir", "Ir", "Ir", "Ir", "Ir", "Ir", "Ir", "Ir", "Ir", "Ir", "Ir", "Ir", "Ir", "Ir", "Ir", "Ir", "Ir", "Ir", "Ir", "Ir", "Ir", "Ir", "Ir", "Ir", "Ir", "Ir"], "positions_angstrom": [[3.321, 3.567, 5.5], [7.505, 10.31, 5.5], [6.253, 2.902, 5.769], [3.109, 9.646, 5.769], [1.007, 5.459, 5.839], [5.191, 12.203, 5.839], [4.826, 6.27, 6.024], [1.682, 13.013, 6.024], [2.987, 5.273, 6.437], [7.171, 12.016, 6.437], [6.577, 4.881, 6.503], [3.433, 11.625, 6.503], [4.346, 2.312, 6.693], [1.203, 9.055, 6.693], [0.361, 1.599, 6.773], [4.546, 8.342, 6.773], [5.783, 0.697, 7.093], [2.639, 7.441, 7.093], [2.43, 1.574, 7.156], [6.615, 8.318, 7.156], [4.626, 4.116, 7.619], [1.482, 10.86, 7.619], [0.308, 3.471, 7.751], [4.493, 10.214, 7.751], [6.794, 5.826, 8.326], [3.65, 12.57, 8.326], [2.45, 5.175, 8.499], [6.634, 11.918, 8.499], [0.43, 0.945, 8.73], [4.614, 7.689, 8.73], [4.364, 1.859, 8.908], [1.22, 8.602, 8.908], [2.452, 0.882, 9.282], [6.636, 7.625, 9.282], [5.877, 0.402, 9.359], [2.733, 7.146, 9.359], [0.571, 4.445, 9.516], [4.755, 11.188, 9.516], [4.05, 3.986, 9.642], [0.889, 10.713, 9.638], [2.17, 3.002, 10.004], [6.328, 9.732, 9.977], [6.049, 3.937, 10.211], [2.872, 10.645, 10.152], [0.88, 6.39, 10.376], [5.064, 13.138, 10.368], [3.828, 5.784, 10.549], [7.975, 12.508, 10.582], [6.205, 1.372, 11.243], [3.06, 8.148, 11.134], [1.893, 0.769, 11.308], [6.032, 7.477, 11.274], [4.087, 3.403, 11.72], [0.891, 9.953, 11.711], [0.667, 4.123, 11.81], [4.816, 10.818, 11.75], [6.097, 3.157, 12.254], [2.911, 9.925, 12.197], [2.248, 2.642, 12.171], [6.331, 9.395, 12.174], [8.331, 13.4, 12.426], [4.128, 6.702, 12.353], [7.607, 6.194, 12.386], [4.449, 12.936, 12.402], [5.703, 5.361, 12.847], [2.582, 12.022, 12.537], [2.258, 6.266, 13.001], [6.448, 12.615, 12.947], [0.489, 1.913, 13.13], [4.486, 8.603, 13.112], [3.619, 1.336, 13.124], [7.349, 7.95, 13.311], [1.2, 2.311, 15.124], [3.252, 3.956, 15.205], [2.465, 6.464, 15.089], [1.873, 9.058, 15.229], [5.867, 3.122, 15.196], [5.214, 5.628, 15.026], [4.444, 8.238, 15.167], [3.751, 10.79, 15.24], [1.886, -0.23, 15.253], [7.787, 4.831, 15.224], [7.17, 7.411, 15.248], [6.397, 9.924, 15.273], [5.794, 12.368, 14.911], [3.894, 1.416, 15.152], [8.374, 11.528, 15.212], [6.627, 0.59, 15.295], [0.818, 0.835, 17.452], [2.761, 2.516, 17.344], [2.082, 5.038, 17.384], [1.381, 7.56, 17.395], [5.429, 1.686, 17.405], [4.734, 4.218, 17.417], [4.043, 6.722, 17.288], [3.322, 9.262, 17.414], [2.592, 11.789, 17.449], [7.422, 3.366, 17.432], [6.714, 5.908, 17.387], [5.973, 8.426, 17.41], [5.278, 10.965, 17.42], [3.517, -0.022, 17.359], [7.957, 10.097, 17.443], [7.229, 12.638, 17.424], [0.409, -0.621, 19.609], [2.371, 1.065, 19.609], [1.65, 3.594, 19.609], [0.929, 6.123, 19.609], [5.054, 0.222, 19.609], [4.333, 2.751, 19.609], [3.612, 5.28, 19.609], [2.891, 7.808, 19.609], [2.17, 10.337, 19.609], [7.016, 1.908, 19.609], [6.295, 4.437, 19.609], [5.574, 6.966, 19.609], [4.853, 9.494, 19.609], [4.132, 12.023, 19.609], [7.536, 8.651, 19.609], [6.815, 11.18, 19.609], [1.236, 2.189, 21.822], [3.198, 3.875, 21.822], [2.477, 6.404, 21.822], [1.756, 8.932, 21.822], [5.881, 3.032, 21.822], [5.16, 5.561, 21.822], [4.44, 8.089, 21.822], [3.719, 10.618, 21.822], [1.957, -0.34, 21.822], [7.843, 4.718, 21.822], [7.122, 7.247, 21.822], [6.402, 9.775, 21.822], [5.681, 12.304, 21.822], [3.919, 1.346, 21.822], [8.364, 11.461, 21.822], [6.602, 0.503, 21.822]]}, "run_times": ["search of a film's placings with PET-MAD (136 atoms): 207 s on 16 vCPUs (Intel Xeon).", "r²SCAN+rVV10 relaxation of a slab, 5 runs (64 to 136 atoms): 38 to 528 s each on 16 vCPUs (AMD EPYC, Intel Xeon).", "r²SCAN+rVV10 levels of a slab (136 atoms): 146 s on 16 vCPUs (Intel Xeon)."]}